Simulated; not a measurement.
{"formula": "C14H14Fe2O8Se", "space_group": "P-1", "property": "Bader charges", "method": {"name": "r²SCAN+rVV10, with Bader's analysis of the density", "program": "our DFT code", "known_error": "In our tests on over 100 crystals, our DFT code's and VASP's mean charges of an element differed by 0.01 e in the median, and by about 0.3 e at most, in perchlorates, where our DFT code's match a calculation with all the electrons."}, "notes": ["Sites are numbered by element in the order of the structure's list, and are given only where an element's atoms differ by 0.05 e or more.", "A Bader charge is not an oxidation state: in a salt it's usually smaller, and in an alloy it also counts how the atoms share the space.", "Our own script averages the atoms' charges, and gives any maximum of the density on a bond between two like atoms of a non-metal or metalloid to those atoms.", "The remaining notes are on the crystal's structure and ground state.", "In a crystal of molecules, the gap in r²SCAN+rVV10 was typically 35 to 45% narrower than by G₀W₀ in our tests."], "values": {"mean_charges_e": {"Fe": 0.81, "H": 0.04, "C": 0.53, "O": -1.18, "Se": -0.1}, "charges_of_unlike_sites_e": {"Fe1": 0.77, "Fe2": 0.86, "H1": 0.0, "H2": 0.02, "H3": 0.08, "H4": 0.02, "H5": 0.04, "H6": 0.06, "H7": 0.05, "H8": 0.04, "H9": 0.05, "H10": 0.04, "H11": 0.02, "H12": 0.02, "H13": 0.03, "H14": 0.02, "C1": 0.99, "C2": 0.23, "C3": 0.96, "C4": 0.96, "C5": 0.47, "C6": -0.03, "C7": 0.08, "C8": -0.19, "C9": 0.96, "C10": 1.0, "C11": 1.0, "C12": -0.02, "C13": -0.03, "C14": 1.02, "O1": -1.13, "O2": -1.19, "O3": -1.09, "O4": -1.23, "O5": -1.2, "O6": -1.19, "O7": -1.22, "O8": -1.18}, "mean_basin_volumes_Å3": {"Fe": 9.3, "H": 6.4, "C": 8.6, "O": 17.8, "Se": 27.1}}, "structure": {"cell": {"a": 8.291, "b": 8.322, "c": 13.994, "alpha": 93.86, "beta": 104.89, "gamma": 115.32}, "sites": [["Fe", "2i", 0.0207, 0.3423, 0.2574], ["Fe", "2i", 0.2184, 0.581, 0.8583], ["H", "2i", 0.0394, 0.558, 0.4141], ["H", "2i", 0.0699, 0.3031, 0.5201], ["H", "2i", 0.1335, 0.8419, 0.2], ["H", "2i", 0.183, 0.9, 0.466], ["H", "2i", 0.2102, 0.1915, 0.5445], ["H", "2i", 0.2808, 0.0367, 0.3838], ["H", "2i", 0.3133, 0.4297, 0.5855], ["H", "2i", 0.2951, 0.2358, 0.8196], ["H", "2i", 0.3576, 0.8498, 0.2323], ["H", "2i", 0.354, 0.1702, 0.7164], ["H", "2i", 0.3808, 0.7365, 0.4824], ["H", "2i", 0.4364, 0.682, 0.3752], ["H", "2i", 0.4494, 0.4039, 0.7683], ["H", "2i", 0.5028, 0.9098, 0.423], ["C", "2i", 0.0123, 0.8485, 0.8271], ["C", "2i", 0.0425, 0.5707, 0.3371], ["C", "2i", 0.1461, 0.7766, 0.686], ["C", "2i", 0.1574, 0.2725, 0.6766], ["C", "2i", 0.1743, 0.9044, 0.3868], ["C", "2i", 0.1884, 0.3018, 0.5753], ["C", "2i", 0.2077, 0.7526, 0.3412], ["C", "2i", 0.2145, 0.775, 0.2347], ["C", "2i", 0.2251, 0.3547, 0.3402], ["C", "2i", 0.2695, 0.4427, 0.9399], ["C", "2i", 0.2817, 0.7551, 0.9577], ["C", "2i", 0.3253, 0.2722, 0.7507], ["C", "2i", 0.3923, 0.7705, 0.4096], ["C", "2i", 0.4308, 0.7091, 0.8315], ["O", "2i", 0.0015, 0.1072, 0.6693], ["O", "2i", 0.0308, 0.9706, 0.8801], ["O", "2i", 0.1296, 0.4226, 0.718], ["O", "2i", 0.2534, 0.8461, 0.6443], ["O", "2i", 0.302, 0.3624, 0.9988], ["O", "2i", 0.3273, 0.8704, 0.0243], ["O", "2i", 0.3553, 0.3514, 0.393], ["O", "2i", 0.4344, 0.2131, 0.1884], ["Se", "2i", 0.1032, 0.5356, 0.1455]], "relaxed_in": "r²SCAN+rVV10", "starting_structure": "a measured one from the Crystallography Open Database"}, "ground_state": {"method": "r²SCAN+rVV10", "program": "our DFT code", "energy_above_hull_meV_per_atom": 278, "magnetic_order": "none"}, "notes_on_the_results": {"notes": ["The basins leave out 4% of the cell, where the density is under 0.001 electrons per bohr³."]}, "run_times": {"this_property": ["Our DFT code, r²SCAN+rVV10 single point with Bader charges (78 atoms, 60 k-points): 2.2 min on 16 vCPUs (Intel Xeon)."]}}